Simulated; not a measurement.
{"formula": "NdAl3(BO3)4", "space_group": "C2/c", "property": "relaxed structure and formation energy", "method": {"name": "r²SCAN", "program": "our DFT code", "known_error": "On compounds of trivalent lanthanides with 4f in the core in our tests, it missed measured volumes by 1.5% and five formation enthalpies by 0.1 eV per atom on average. Its competing phases and elements may have used any of our builds. Put on one zero, their energies agreed within 0.13 meV per atom in nine of ten, but about one magnetic run in fifty ended in another state."}, "notes": ["A learned potential took the relaxation's first steps, and DFT finished it. No distortion of lower symmetry was looked for, except any that an order of spins or orbitals brings, so the crystal may be unstable against one.", "The hull is built from a list of measured and predicted phases of these elements, in the same method. Most of those were relaxed by a learned potential and then loosely by DFT, which in a few left the potential's cell as it was.", "A label such as Al1 counts that element's sites, in the structure's order.", "Nd is calculated as trivalent, with its 4f electrons held in the core, so their moment and levels are left out. Its PAW file is pslibrary's, regenerated with an added f projector that was set by agreement with VASP.", "Holding 4f in the core leaves false steps in formation energy from one lanthanide to the next. In our tests against measurement, and relative to La₂O₃, the sesquioxides in plain r²SCAN are bound too weakly by 0.4 eV for each Pr, 0.25 for Nd and 0.1 for Sm, and too strongly by up to 0.1 for Tb to Er and 0.2 for Tm. Gd's and Lu's, with 4f in the valence, are 0.15 and 0.2 too weak on that scale. The steps are smaller in alloys. The energy above the hull mostly cancels these steps. A frozen 4f shell overstates the lanthanides' contraction. In our r²SCAN tests against measured cells, insulators' volumes were typically 2% too large with Pr or Nd and 1 to 2% too small with Dy to Tm, against 0.5% too large with Y, La or Lu.", "The gap in r²SCAN is usually too narrow, but the 4f levels that are left out, above all Pr's and Tb's, can really lie inside a wide gap, and make the real one narrower still."], "values": {"formation_energy_eV_per_atom": -3.065, "energy_above_hull_meV_per_atom": 0, "band_gap_eV": 5.71, "gap_is_direct": true, "least_direct_gap_eV": 5.71, "density_g_per_cm3": 4.15, "volume_Å3_per_atom": 9.21, "magnetic_order_without_4f_moments": "none", "dimensions_of_bonding": 3, "is_polar": false, "nearest_neighbours_Å": {"B–O": 1.36, "Al–O": 1.84, "Nd–O": 2.37}, "neighbours": {"Nd": "6 O (2 at 2.37, 2 at 2.40 and 2 at 2.42 Å) [distorted NdO₆ trigonal prism; 4 more O at 3.01 to 3.04 Å]", "Al1 and Al2": "6 O at 1.84 to 1.96 Å [AlO₆ octahedron, angles 78 to 98°]", "B1 and B2": "3 O at 1.36 to 1.39 Å", "O1, O2 and O5": "1 B at 1.36 to 1.37 Å, 1 Al at 1.84 to 1.88 Å (B–O–Al 135 to 140°) and 1 Nd at 2.37 to 2.42 Å", "O3, O4 and O6": "1 B at 1.38 to 1.39 Å and 2 Al at 1.90 to 1.96 Å"}, "shortest_distances_of_other_pairs_Å": {"Al–Al": 2.99, "Nd–Al": 3.63}, "lowest_mixture_of_other_formulas": [{"formula": "NdB3O6", "space_group": "Pnma", "share_of_atoms": 0.5, "formation_energy_eV_per_atom": -2.97, "structure_is_from": "the Materials Project"}, {"formula": "Al8O5(BO4)(BO3)3", "space_group": "C2/m", "share_of_atoms": 0.25, "formation_energy_eV_per_atom": -3.087}, {"formula": "Al5O6(BO3)", "space_group": "Cmc2_1", "share_of_atoms": 0.25, "formation_energy_eV_per_atom": -3.2, "structure_is_from": "the Materials Project"}], "energy_above_that_mixture_meV_per_atom": -8}, "measured": ["Measured on NdAl3(BO3)4 (huntite, R32): density 4.15 g/cm³ (from lattice constants)."], "structure": {"cell": {"a": 7.262, "b": 9.364, "c": 11.132, "beta": 103.38}, "sites": [["Nd", "4e", 0, 0.0374, 0.25], ["Al", "4e", 0, 0.5894, 0.25], ["Al", "8f", 0.0556, 0.2505, 0.5286], ["B", "8f", 0.1929, 0.3151, 0.2221], ["B", "8f", 0.2483, 0.4711, 0.9943], ["O", "8f", 0.0613, 0.2435, 0.1369], ["O", "8f", 0.0956, 0.099, 0.9387], ["O", "8f", 0.0951, 0.3978, 0.9256], ["O", "8f", 0.1602, 0.2628, 0.7053], ["O", "8f", 0.187, 0.4581, 0.2423], ["O", "8f", 0.2494, 0.1191, 0.4963]], "relaxed_in": "r²SCAN", "before_relaxation": {"source": "a calculated one from the Materials Project", "space_group": "C2/c", "cell": {"a": 7.331, "b": 9.433, "c": 11.252, "beta": 103.55}, "sites": [["Nd", "4e", 0, 0.0365, 0.25], ["Al", "4e", 0, 0.5885, 0.25], ["Al", "8f", 0.055, 0.2502, 0.5282], ["B", "8f", 0.1933, 0.3142, 0.2222], ["B", "8f", 0.2484, 0.4713, 0.9943], ["O", "8f", 0.0623, 0.2417, 0.1373], ["O", "8f", 0.0952, 0.098, 0.9385], ["O", "8f", 0.0956, 0.3978, 0.9257], ["O", "8f", 0.1595, 0.2633, 0.705], ["O", "8f", 0.1876, 0.4573, 0.2423], ["O", "8f", 0.25, 0.1194, 0.4967]]}}, "notes_on_the_results": {"notes": ["Through its 6 O, Nd shares corners with 6 Al and 6 B. Through its 6 O, each Al shares edges with 2 Al, and corners with 2 Nd and 6 B. Through its 3 O, B1 shares corners with 2 Nd and 4 Al. Through its 3 O, B2 shares corners with 1 Nd and 5 Al.", "The formation energy is relative to double hcp Nd, fcc Al, α-rhombohedral B and O₂ molecules.", "The NdB₃O₆ in the mixture lies 11 meV per atom below a measured form, which is in space group C2/c (COD 7209453).", "Another structure of this formula, one from the Materials Project in space group R32, lies 2 meV per atom above the crystal, which counts as a tie, and has nearly the same volume.", "The relaxed crystal is itself among the listed phases, one from the Materials Project, and the Materials Project or the COD lists a sample in its space group.", "No moments survive from a start with parallel spins.", "The band gap is direct, at Γ."]}, "run_times": {"relaxation_and_ground_state": ["The learned potential PET-OMat, first guess at the structure, which DFT may not use (40 atoms): 15 s on 4 vCPUs (AMD EPYC).", "Our DFT code, r²SCAN single point, 2 runs (40 atoms): 9 s (30 k-points, spin-polarised) and 13 s (120 k-points) on 16 vCPUs (AMD EPYC).", "Our DFT code, r²SCAN relaxation (40 atoms, 30 k-points, 5 steps): 12 s on 16 vCPUs (AMD EPYC).", "Our DFT code, r²SCAN single point with band energies, 2 runs (40 atoms, 30 k-points): 8 s (bands at 5 k-points) and 15 s (bands at 76 k-points) on 16 vCPUs (AMD EPYC).", "Together these used 16 vCPU-minutes."]}}